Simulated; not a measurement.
{"subject": "A step of wet etching: the Si–Si bond of Si(OSiH₃)(SiH₃)(OH)–SiH₃, attacked in water by HO₂⁻, as an oxidant, with 3 further water molecules", "context": "The cluster is a free molecule that stands for one site of silicon with oxygen, with no lattice to hold it. The etchant is met in the SC-1 clean. Clusters and etchants are crossed systematically, so this needn't be a workable etch, and one step's rate isn't a film's etch rate.", "cluster_smiles": "O[Si:1]([SiH3])(O[SiH3])[SiH3:2]", "etchant_smiles": "[O-:3][OH:4]", "numbered_atoms": "1 is the centre, 2 leaves it, and 3 or an atom like it attacks, and parts from 4. Protons on N, O, S and halogens are free to move, so the names are of the starting forms.", "total_charge": -1, "method": {"search": "A learned potential (OrbMol-v2), with a correction for the solvent that we fitted to DFT, searched at random for the complexes, intermediates and saddles, with protons passing directly or by way of the other molecules. It kept only paths on which the named etchant breaks the named bond, though a water may bind the centre too, and which leave the cluster's other bonds whole. So an attack by another of the molecules, on another bond or on a capping group may be faster. Most of that search ran on a quicker network that we taught to copy the potential, which then refined the lowest. All structures are closed shells, so no path by way of radicals, or of the solid's own electrons and holes, was searched.", "structures_and_vibrations": "B3LYP-D4 in PySCF, in a C-PCM continuum of water with SMD's radii (but at least 2 Å for metals), then converged the lowest candidates, followed each saddle downhill to both its ends by relaxations in short steps, and gave the vibrations, by differences of its forces. Its basis is def2-SVP on H to F, and def2-TZVP on heavier atoms without the main groups' f functions, with diffuse functions on N, chalcogens and halogens. Every structure, vibration and energy here is from DFT or beyond. ", "energies": "Final energies are single points by PySCF, in the def2-TZVPD basis with density fitting, in SMD's continuum of water at 25 °C, with SMD18's radii for Br and I and at least 2 Å for each metal. Elements past Kr have def2's scalar-relativistic core potentials, and there is no other relativity, no spin–orbit coupling and no counterpoise correction. The second continuum is C-PCM, with 1.2 times the van der Waals radii (1.32 Å for H, and at least 2.4 Å for metals) and no surface tensions. The values in a vacuum are on the same structures. There most ions with two or more negative charges don't bind their last electrons, which only the basis holds in. CCSD(T) is a composite estimate of its basis limit in a vacuum, with ωB97M-V's solvation energy added: Hartree–Fock in quadruple zeta, MP2's correlation extrapolated from triple and quadruple zeta (both by PySCF), and Psi4's DLPNO-CCSD(T) less its local MP2 in triple zeta, with its normal cut-offs, but for a tight one on pairs and looser ones on triples. The bases are jun-cc-pV(n+d)Z for H, B to F and Al to Cl, cc-pwCVnZ for the d block, and aug-cc-pwCVnZ less its highest diffuse shell for the heavier p block, with core potentials from Cu on. The d block's outer cores and the heavier p block's d shells are correlated, and other cores are frozen. On 14 small reactions of ours, the local approximation was 0.014 eV (0.6% of their mean size) from canonical CCSD(T) on average, and at most 0.04 eV (3%), and bound every complex a little too weakly.", "charges_and_bond_orders": "Charges, Wiberg's bond orders (both in intrinsic atomic orbitals) and frontier levels are ωB97M-V's in SMD. Atoms are numbered by their lines in that point's own structure, and angles are in degrees.", "free_energies": "A free energy adds to each method's energy the zero-point and thermal terms of a rigid rotor and harmonic oscillator, with Grimme's free-rotor entropy for soft modes, at 1 mol/L. Each state is the lowest arrangement that was found for it, with no symmetry number or entropy of conformers, so values are for one bond. Changes of conformer and of hydrogen bonds, the moves of protons away from an intermediate's centre or within the reactants' and products' complexes, and a metal's uptake of water are all taken to be fast.", "barriers_and_rates": "The barrier is the largest rise in free energy along the path, from the separate reactants, their complex, or any intermediate that is reached before that rise's top. B3LYP-D4, with estimated thermal terms, judges which minima off the path are so reached. But where such a minimum seemed deep enough to raise the barrier, and its way in lay within about 30 kJ/mol of that top, ωB97M-V at 25 °C settles it for all methods. Every method's barrier is along the path that is lowest by ωB97M-V, which needn't be its own lowest. Rates are Eyring's, with no tunnelling or recrossing. The continuum is that of pure water at 25 °C at every temperature, which is a rough stand-in for a hot or concentrated bath, and its own entropy is counted in the energy. Bringing molecules together costs a gas's entropy here, so a barrier from the separate reactants probably grows too fast with temperature, by roughly 15 kJ/mol in 100 K, and these rates give no reliable activation energy."}, "known_errors": "These calculations missed their check against measurements, in every method. On 31 measured rates of molecules in water, ωB97M-V's barriers are 13 kJ/mol (17%) off on average, which is over a hundredfold in rate. It orders 49 of 53 clearly different pairs of molecules' rates rightly, but its differences are about as far off as the measured ones are large. Against 19 etch rates of Si, Ge and their compounds, each taken as one site's barrier, it's 27 kJ/mol (30%) off, and orders only 16 of 21 clear pairs rightly, so it doesn't predict selectivities. Its 22 activation energies are 30 kJ/mol (51%) too low on average. No molecule tested an oxidation, fluoride's attack on Si, or any bond of Si or Ge but Si–O, and nothing tested HfO₂, ZrO₂, a low-k film or any III–V compound but AlN. For Si–Si and Si–H bonds, ωB97M-V's barriers are 4 kJ/mol (5%) off on average against five etch rates of silicon, in baths with no oxidant. In our oxidations by peroxides, ωB97M-V is on average 14 kJ/mol (about 12% of the barrier) above CCSD(T) at 100 highest saddles whose O–O is over 1.7 Å, by up to 49, but on average level with it at 292 shorter ones. So a barrier with a long O–O is probably too high, and its choice between two mechanisms with unlike O–O lengths is unreliable. The products' complex is the lowest oxidised form that was found, which may lie further steps beyond the last saddle. In our own tests, three new searches in place of the one, with an earlier and less thorough way of following them up, moved 102 barriers by 4 kJ/mol (6%) on average, 13 of them by over 10, and by at most 26. Converging and vibrating the structures again in a triple-zeta basis on every atom moved 21 smaller cases' barriers by 1.2 kJ/mol (1.4%) on average, and by at most 4. The forces leave out the grid's response. Adding it, on a finer grid, moved 34 structures' free energies by 0.3 kJ/mol on average (0.4% of a typical barrier), and by at most 3.", "separate_reactants": {"about": "The zero of every level is the cluster alone at 1 mol/L, and the etchant together with its waters at 1 mol/L, each in the continuum. The etchant's waters are arranged as in a further search, for forms with fewer hydrogen bonds, whose softer vibrations lower the free energy. ", "cluster": {"centre": "Si2", "centre's_charge": 1.07, "centre's_neighbours": [{"atoms": "Si2–Si4", "group": "SiH₃, which leaves", "length_ang": 2.353, "bond_order": 0.93, "charge": 0.34}, {"atoms": "Si2–O1", "group": "OH", "length_ang": 1.662, "bond_order": 0.76, "charge": -0.9, "hydrogen_bonds_accepted": 0, "angle_from_the_leaving_atom": 111}, {"atoms": "Si2–Si3", "group": "SiH₃", "length_ang": 2.353, "bond_order": 0.93, "charge": 0.33, "angle_from_the_leaving_atom": 115}, {"atoms": "Si2–O5", "group": "O(Si)", "length_ang": 1.649, "bond_order": 0.72, "charge": -1.01, "hydrogen_bonds_accepted": 0, "angle_from_the_leaving_atom": 106}], "highest_filled_eV": -9.19, "lowest_empty_eV": 0.792}, "etchant_with_its_waters": {"molecules": "HO₂⁻ + 3 H₂O", "highest_filled_eV": -8.871, "imaginary_modes_counted_as_real_per_cm": ["54i"]}}, "mechanism": "oxidation in several steps", "lowest_path_found": [{"point": "the reactants' complex", "molecules": "Si₄H₉O₂⁻ + H₂O₂ + 3 H₂O", "free_energy_at_25_C_kJ_per_mol": {"ωB97M-V": -3.0, "PBE0-D3(BJ)": -6.6, "r²SCAN-D4": -10.0, "LC-ωPBE-D3(BJ)": -0.4, "ωB97M-V in C-PCM": -7.5}, "energy_without_thermal_terms_by_ωB97M-V_kJ_per_mol": -76.7, "centre": "Si2", "centre's_charge": 1.08, "centre's_neighbours": [{"atoms": "Si2–Si6", "group": "SiH₃, which leaves", "length_ang": 2.36, "bond_order": 0.91, "charge": 0.3}, {"atoms": "Si2–O1", "group": "O", "length_ang": 1.609, "bond_order": 0.91, "charge": -1.01, "hydrogen_bonds_accepted": 3, "angle_from_the_leaving_atom": 111}, {"atoms": "Si2–Si3", "group": "SiH₃", "length_ang": 2.366, "bond_order": 0.9, "charge": 0.28, "angle_from_the_leaving_atom": 111}, {"atoms": "Si2–O4", "group": "O(Si)", "length_ang": 1.668, "bond_order": 0.68, "charge": -1.01, "hydrogen_bonds_accepted": 0, "angle_from_the_leaving_atom": 104}]}, {"point": "saddle 1", "what": "Between the two ends of its descents, Si2–O7 forms.", "unstable_mode_per_cm": "47i", "that_mode_mostly_changes": ["Si2–O7"], "free_energy_at_25_C_kJ_per_mol": {"ωB97M-V": 24.9, "PBE0-D3(BJ)": 31.1, "r²SCAN-D4": 22.1, "LC-ωPBE-D3(BJ)": 34.3, "ωB97M-V in C-PCM": 20.7}, "energy_without_thermal_terms_by_ωB97M-V_kJ_per_mol": -58.1, "centre": "Si2", "centre's_charge": 1.09, "centre's_neighbours": [{"atoms": "Si2–Si6", "group": "SiH₃, which leaves", "length_ang": 2.345, "bond_order": 0.91, "charge": 0.3}, {"atoms": "Si2–O1", "group": "OH", "length_ang": 1.668, "bond_order": 0.74, "charge": -0.93, "hydrogen_bonds_accepted": 0, "angle_from_the_leaving_atom": 115}, {"atoms": "Si2–Si3", "group": "SiH₃", "length_ang": 2.348, "bond_order": 0.91, "charge": 0.3, "angle_from_the_leaving_atom": 117}, {"atoms": "Si2–O4", "group": "O(Si)", "length_ang": 1.708, "bond_order": 0.61, "charge": -1.03, "hydrogen_bonds_accepted": 0, "angle_from_the_leaving_atom": 103}, {"atoms": "Si2–O7", "group": "O(O)", "length_ang": 2.334, "bond_order": 0.21, "charge": -0.54, "hydrogen_bonds_accepted": 2, "angle_from_the_leaving_atom": 80}]}, {"point": "intermediate 1", "what": "an adduct", "molecules": "Si₄H₁₁O₄⁻ + 3 H₂O", "free_energy_at_25_C_kJ_per_mol": {"ωB97M-V": 2.4, "PBE0-D3(BJ)": 10.4, "r²SCAN-D4": 0.1, "LC-ωPBE-D3(BJ)": 17.0, "ωB97M-V in C-PCM": -7.2}, "energy_without_thermal_terms_by_ωB97M-V_kJ_per_mol": -81.1, "centre": "Si2", "centre's_charge": 1.13, "centre's_neighbours": [{"atoms": "Si2–Si6", "group": "SiH₃, which leaves", "length_ang": 2.359, "bond_order": 0.89, "charge": 0.28}, {"atoms": "Si2–O1", "group": "OH", "length_ang": 1.692, "bond_order": 0.7, "charge": -0.92, "hydrogen_bonds_accepted": 0, "angle_from_the_leaving_atom": 118}, {"atoms": "Si2–Si3", "group": "SiH₃", "length_ang": 2.37, "bond_order": 0.86, "charge": 0.28, "angle_from_the_leaving_atom": 122}, {"atoms": "Si2–O4", "group": "O(Si)", "length_ang": 1.786, "bond_order": 0.49, "charge": -1.05, "hydrogen_bonds_accepted": 0, "angle_from_the_leaving_atom": 89}, {"atoms": "Si2–O7", "group": "O(O)", "length_ang": 1.856, "bond_order": 0.48, "charge": -0.55, "hydrogen_bonds_accepted": 1, "angle_from_the_leaving_atom": 94}]}, {"point": "saddle 2", "what": "Between the two ends of its descents, Si6–O7 forms, Si2–Si6 breaks, O7–O8 breaks and H12 moves from O1 to O8.", "unstable_mode_per_cm": "354i", "that_mode_mostly_changes": ["O7–O8", "Si6–O7"], "free_energy_at_25_C_kJ_per_mol": {"ωB97M-V": 26.2, "PBE0-D3(BJ)": 19.9, "r²SCAN-D4": -6.8, "LC-ωPBE-D3(BJ)": 52.1, "ωB97M-V in C-PCM": 16.0}, "energy_without_thermal_terms_by_ωB97M-V_kJ_per_mol": -56.4, "centre": "Si2", "centre's_charge": 1.24, "centre's_neighbours": [{"atoms": "Si2–Si6", "group": "SiH₃, which leaves", "length_ang": 2.478, "bond_order": 0.66, "charge": 0.26}, {"atoms": "Si2–O1", "group": "OH", "length_ang": 1.716, "bond_order": 0.64, "charge": -0.89, "hydrogen_bonds_accepted": 1, "angle_from_the_leaving_atom": 151}, {"atoms": "Si2–Si3", "group": "SiH₃", "length_ang": 2.405, "bond_order": 0.81, "charge": 0.21, "angle_from_the_leaving_atom": 91}, {"atoms": "Si2–O4", "group": "O(Si)", "length_ang": 1.694, "bond_order": 0.62, "charge": -1.01, "hydrogen_bonds_accepted": 1, "angle_from_the_leaving_atom": 103}, {"atoms": "Si2–O7", "group": "O(O)", "length_ang": 1.737, "bond_order": 0.62, "charge": -0.58, "hydrogen_bonds_accepted": 0, "angle_from_the_leaving_atom": 70}], "other_changing_bonds": [{"atoms": "Si6–O7", "length_ang": 2.504, "bond_order": 0.16}, {"atoms": "O7–O8", "length_ang": 1.601, "bond_order": 0.83}]}, {"point": "the products' complex", "molecules": "Si₄H₉O₃⁻ + 4 H₂O", "free_energy_at_25_C_kJ_per_mol": {"ωB97M-V": -552.4, "PBE0-D3(BJ)": -528.7, "r²SCAN-D4": -543.9, "LC-ωPBE-D3(BJ)": -538.6, "ωB97M-V in C-PCM": -556.0}, "energy_without_thermal_terms_by_ωB97M-V_kJ_per_mol": -627.5, "centre": "Si2", "centre's_charge": 1.5, "centre's_neighbours": [{"atoms": "Si2–Si6", "group": "SiH₃(O), which leaves", "length_ang": 3.11, "bond_order": 0, "charge": 1.03}, {"atoms": "Si2–O1", "group": "O", "length_ang": 1.595, "bond_order": 0.92, "charge": -1.03, "hydrogen_bonds_accepted": 3}, {"atoms": "Si2–Si3", "group": "SiH₃", "length_ang": 2.339, "bond_order": 0.89, "charge": 0.29}, {"atoms": "Si2–O4", "group": "O(Si)", "length_ang": 1.659, "bond_order": 0.68, "charge": -1.02, "hydrogen_bonds_accepted": 0}, {"atoms": "Si2–O7", "group": "O(Si)", "length_ang": 1.658, "bond_order": 0.68, "charge": -1.02, "hydrogen_bonds_accepted": 0}]}], "barrier": {"at_25_C_kJ_per_mol": {"ωB97M-V": 29.3, "PBE0-D3(BJ)": 37.7, "r²SCAN-D4": 32.1, "LC-ωPBE-D3(BJ)": 52.6, "ωB97M-V in C-PCM": 28.3}, "range_over_the_methods_kJ_per_mol": 24.3, "that_range_as_percent_of_ωB97M-V's_barrier": 83, "by_ωB97M-V_it_runs": "from the reactants' complex to saddle 2", "its_parts_by_ωB97M-V_kJ_per_mol": {"energy_in_a_vacuum": -3.5, "the_continuum": 23.8, "zero_point_energy": 0.8, "thermal_enthalpy": -5.0, "minus_T_times_entropy": 13.2}, "the_same_rise_by_the_structures'_B3LYP-D4_kJ_per_mol": 38.0}, "rates": [{"celsius": 25, "barrier_by_ωB97M-V_kJ_per_mol": 29.3, "log10_of_the_rate_per_second_with_1_mol_per_L_of_etchant": {"ωB97M-V": 7.7, "PBE0-D3(BJ)": 6.2, "r²SCAN-D4": 7.2, "LC-ωPBE-D3(BJ)": 3.6, "ωB97M-V in C-PCM": 7.8}, "log10_of_the_dilute_rate_constant_from_the_separate_reactants_by_ωB97M-V_L_per_mol_s": 8.2}, {"celsius": 80, "barrier_by_ωB97M-V_kJ_per_mol": 38.8, "log10_of_the_rate_per_second_with_1_mol_per_L_of_etchant": {"ωB97M-V": 7.1, "PBE0-D3(BJ)": 6.4, "r²SCAN-D4": 7.8, "LC-ωPBE-D3(BJ)": 3.3, "ωB97M-V in C-PCM": 8.0}}], "net_reaction": {"about": "That bond's reaction with the neutral reagent, between separate molecules in the continuum with no explicit water, each at 1 mol/L but for water, which is pure. The path's own products may differ from these, as by taking up water. Against eight measured equilibria, ωB97M-V's net reactions are 28 kJ/mol (109%) too favourable for the four in which HF replaces a borate's OH, and 6 (47%) off on average for the rest.", "smiles": "OO + O[Si]([SiH3])([SiH3])O[SiH3] >> O + O[Si]([SiH3])(O[SiH3])O[SiH3]", "free_energy_at_25_C_kJ_per_mol": {"ωB97M-V": -546.3, "PBE0-D3(BJ)": -519.6, "r²SCAN-D4": -535.3, "LC-ωPBE-D3(BJ)": -534.8, "CCSD(T)": -555.8, "ωB97M-V in C-PCM": -548.1}, "energy_without_thermal_terms_by_ωB97M-V_kJ_per_mol": -563.4}, "starts_in_the_search": 8754, "series": ["Si(SiH₃)(OH)R–SiH₃, in which what changes is the group R on the centre", "Si(OSiH₃)(SiH₃)(OH)–SiH₃ with each etchant"], "structures_ang": {"the separate cluster": ["O 1.835 -0.518 0.989", "Si 0.522 0.165 0.232", "Si 0.935 -0.160 -2.062", "Si 0.239 2.407 0.884", "O -0.864 -0.613 0.672", "Si -1.834 -1.936 0.521", "H 1.948 -0.393 1.944", "H -0.222 0.324 -2.860", "H 2.146 0.598 -2.476", "H 1.149 -1.601 -2.360", "H 1.430 3.215 0.508", "H 0.049 2.498 2.357", "H -0.956 2.988 0.215", "H -3.223 -1.529 0.833", "H -1.396 -2.989 1.469", "H -1.759 -2.456 -0.867"], "the reactants' complex": ["O 0.938 -0.308 -0.258", "Si -0.132 -1.026 0.706", "Si -1.245 -2.786 -0.418", "O -1.308 0.034 1.231", "Si -2.517 1.046 0.773", "Si 0.879 -1.808 2.690", "O 0.319 -0.059 -2.750", "O -0.975 0.577 -2.638", "O -0.184 3.101 -2.087", "O 1.323 2.305 0.022", "O 3.552 -0.682 0.165", "H 0.584 -0.186 -1.773", "H -2.156 -3.533 0.496", "H -2.068 -2.298 -1.561", "H -0.266 -3.769 -0.963", "H -3.362 1.318 1.962", "H -1.967 2.325 0.267", "H -3.351 0.419 -0.283", "H -0.130 -2.337 3.652", "H 1.630 -0.721 3.382", "H 1.842 -2.910 2.413", "H -0.731 1.532 -2.490", "H 0.425 3.444 -2.759", "H 0.389 2.885 -1.304", "H 1.175 1.315 -0.031", "H 0.931 2.574 0.867", "H 3.829 0.090 0.679", "H 2.576 -0.542 0.009"], "saddle 1": ["O -0.502 -1.607 1.668", "Si 0.690 -0.750 0.876", "Si 1.436 -1.543 -1.204", "O 1.975 -1.227 1.895", "Si 3.586 -1.017 2.057", "Si 0.625 1.574 1.177", "O -1.076 -0.214 -0.554", "O -2.338 -0.517 0.116", "O -1.828 -1.271 -2.912", "O -1.650 2.079 -1.782", "O -3.348 2.058 0.376", "H -1.389 -1.372 1.309", "H 2.884 -1.911 -1.165", "H 0.696 -2.767 -1.622", "H 1.286 -0.532 -2.285", "H 3.900 -0.621 3.454", "H 4.083 0.044 1.141", "H 4.307 -2.279 1.749", "H 1.657 2.055 2.146", "H 0.880 2.298 -0.100", "H -0.694 2.031 1.694", "H -2.714 0.375 0.325", "H -1.646 -2.221 -2.876", "H -1.500 -0.917 -2.039", "H -0.888 2.675 -1.737", "H -1.342 1.223 -1.360", "H -4.271 2.081 0.083", "H -2.817 2.271 -0.430"], "intermediate 1": ["O -0.219 1.242 -0.664", "Si 0.971 0.051 -0.497", "Si 1.816 -0.519 1.642", "O 2.266 1.279 -0.585", "Si 2.306 2.904 -0.541", "Si 1.826 -0.923 -2.469", "O -0.252 -1.315 -0.214", "O -1.137 -1.583 -1.352", "O -3.706 -0.372 1.871", "O -2.895 0.364 -0.603", "O -1.734 -2.226 1.827", "H -1.152 0.955 -0.607", "H 1.856 0.703 2.502", "H 3.235 -0.972 1.522", "H 1.125 -1.567 2.451", "H 3.729 3.341 -0.511", "H 1.641 3.470 0.667", "H 1.675 3.533 -1.735", "H 1.335 -2.280 -2.848", "H 3.314 -1.048 -2.387", "H 1.576 -0.045 -3.655", "H -1.884 -0.959 -1.176", "H -3.506 0.305 2.536", "H -2.985 -1.049 1.964", "H -3.280 0.165 0.290", "H -3.617 0.710 -1.148", "H -1.167 -2.285 2.611", "H -1.139 -1.878 1.108"], "saddle 2": ["O -0.073 0.402 1.707", "Si -0.254 1.116 0.157", "Si -2.641 1.226 0.428", "O 0.014 -0.152 -0.935", "Si -0.885 -1.261 -1.750", "Si -0.282 3.103 -1.323", "O 1.288 1.913 0.223", "O 2.399 1.282 1.187", "O -0.372 -2.291 1.923", "O 2.747 -0.827 -0.581", "O 2.020 -3.087 0.844", "H 0.861 0.488 1.995", "H -3.264 0.251 1.376", "H -3.357 1.057 -0.873", "H -3.030 2.583 0.922", "H -1.959 -1.805 -0.880", "H 0.019 -2.357 -2.170", "H -1.508 -0.649 -2.950", "H -0.291 4.404 -0.588", "H -1.573 3.097 -2.089", "H 0.777 3.219 -2.371", "H 2.697 0.535 0.609", "H -1.153 -2.564 1.418", "H -0.341 -1.303 1.839", "H 2.574 -1.645 -0.055", "H 1.857 -0.582 -0.904", "H 1.148 -2.835 1.242", "H 2.582 -3.318 1.599"], "the products' complex": ["O 0.563 -0.347 -0.126", "Si -0.991 -0.689 -0.235", "Si -1.464 -2.433 -1.720", "O -1.627 -1.118 1.237", "Si -1.227 -1.143 2.832", "Si -1.707 2.237 -1.007", "O -1.875 0.623 -0.731", "O 1.860 0.612 -2.224", "O 1.373 1.558 1.544", "O 2.228 -2.243 0.747", "O 2.412 2.913 -0.700", "H 2.635 0.048 -2.361", "H -0.779 -3.689 -1.304", "H -0.995 -2.103 -3.095", "H -2.922 -2.726 -1.804", "H -1.223 0.231 3.391", "H -2.240 -1.957 3.544", "H 0.116 -1.746 3.028", "H -1.229 2.932 0.214", "H -3.036 2.772 -1.385", "H -0.748 2.483 -2.110", "H 1.370 0.202 -1.450", "H 0.570 1.992 1.869", "H 1.042 0.828 0.942", "H 1.597 -1.539 0.425", "H 1.948 -2.415 1.658", "H 2.069 2.550 0.147", "H 2.281 2.165 -1.325"]}, "run_times": ["search by a learned potential (OrbMol-v2) plus a model of solvation (28 atoms): 1,042 s on 32 vCPUs (AMD EPYC).", "convergence of saddles, with the descents to their ends, by B3LYP-D4 in C-PCM water, in PySCF, 2 runs (28 atoms): 568 to 756 s each on 8 vCPUs (AMD EPYC).", "relaxation of the lowest candidates by B3LYP-D4 in C-PCM water, in PySCF, 4 runs (17 to 28 atoms): 199 to 571 s each on 8 vCPUs (AMD EPYC).", "vibrations by B3LYP-D4 in C-PCM water, in PySCF, 5 runs (28 atoms): 547 to 728 s each on 32 vCPUs (AMD EPYC, Intel Xeon).", "search by a learned potential (OrbMol-v2) plus a model of solvation, 3 runs (12 to 17 atoms): 137 to 329 s each on 16 vCPUs (AMD EPYC).", "relaxation of the lowest candidates by B3LYP-D4 in C-PCM water, in PySCF, 4 runs (3 to 16 atoms): 17 to 224 s each on 4 vCPUs (AMD EPYC).", "vibrations by B3LYP-D4 in C-PCM water, in PySCF, 2 runs (16 to 17 atoms): 168 to 204 s each on 16 vCPUs (AMD EPYC, Intel Xeon).", "vibrations by B3LYP-D4 in C-PCM water, in PySCF, 3 runs (3 to 12 atoms): 7 to 170 s each on 4 vCPUs (AMD EPYC).", "search by a learned potential (OrbMol-v2) plus a model of solvation, 2 runs (3 to 4 atoms): 10 to 60 s each on 4 vCPUs (AMD EPYC).", "def2-TZVPD single points in PySCF, in four functionals in SMD water, and in ωB97M-V also in C-PCM and a vacuum, 10 runs (3 to 28 atoms): 18 to 1,363 s each on 4 vCPUs (AMD EPYC, Intel Xeon)."]}